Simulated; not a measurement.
{"formula": "CaLaSeS", "space_group": "R3m", "property": "electric field gradients and quadrupole couplings", "method": {"name": "r²SCAN+rVV10", "program": "dft", "known_error": "In our tests on 74 crystals, 83 quadrupole couplings of various elements lay typically 10% from the measured ones, and within 25% four times in five, though small ones can be far off."}, "notes": ["The gradients are for atoms at rest. Vzz is the tensor's principal value of largest size. A coupling is the size of eQVzz/h, for the isotope's tabulated quadrupole moment Q (Stone, IAEA, INDC(NDS)-0833, 2021)."], "caution": "Some of these results are doubtful; see the notes after them.", "values": {"sites": {"Ca": {"Vzz_1e21_V_per_m2": 0.14, "asymmetry": 0.0, "isotope": "43Ca", "quadrupole_coupling_size_MHz": 0.134, "highest_NQR_line_MHz": 0.029}, "La": {"Vzz_1e21_V_per_m2": -1.88, "asymmetry": 0.0, "Vzz_axis": "along c", "isotope": "139La", "quadrupole_coupling_size_MHz": 9.38, "highest_NQR_line_MHz": 2.01}, "Se": {"Vzz_1e21_V_per_m2": 1.13, "asymmetry": 0.0}, "S": {"Vzz_1e21_V_per_m2": -0.34, "asymmetry": 0.0, "isotope": "33S", "quadrupole_coupling_size_MHz": 0.562, "highest_NQR_line_MHz": 0.281}}}, "structure": {"cell": {"a": 4.128, "c": 20.652}, "sites": [["Ca", "3a", 0, 0, 0], ["La", "3a", 0, 0, 0.4927], ["Se", "3a", 0, 0, 0.2504], ["S", "3a", 0, 0, 0.742]], "relaxed_in": "r²SCAN+rVV10", "starting_structure": "a calculated one from the Alexandria database"}, "ground_state": {"method": "r²SCAN+rVV10", "program": "dft", "energy_above_hull_meV_per_atom": 71, "magnetic_order": "none"}, "notes_on_the_results": {"notes": ["At Ca, Se and S, a coarser mesh of k-points may change the gradient by up to a quarter, or by 0.04 × 10²¹ V/m² where it is small."]}, "run_times": {"this_property": ["r²SCAN+rVV10 single point with electric field gradients, 2 runs (4 atoms): 17 s (4,000 k-points) and 38 s (10,976 k-points) on 16 vCPUs (AMD EPYC)."]}}